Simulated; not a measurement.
{"formula": "K3Ta2AsSe11", "space_group": "Cc", "property": "an insulator's quasiparticle gap, as photoemission measures it", "method": {"name": "G₀W₀, starting from the crystal as relaxed in r²SCAN+rVV10", "program": "dft", "settings": {"start": "HSE06"}, "as_run": ["G₀W₀ from HSE06, by the DFT code, on the structure that r²SCAN+rVV10 relaxed in the DFT code, with the screening's full dependence on frequency and without spin–orbit coupling or phonons."], "by_quantity": ["band gap, least direct gap: G₀W₀ from HSE06"], "in_general": "One step of many-body perturbation theory corrects a starting functional's band edges for screened exchange and correlation. Excitons, phonons and spin–orbit coupling, which usually lower absorption edges, are left out. Started from r²SCAN it averaged 0.1 eV above 24 simple solids' measured gaps, and started from HSE06 0.3, scattering by 0.2. From r²SCAN, shallow filled d levels left gaps too narrow, by 1.4 eV in CuCl and 0.5 in ZnO, probably partly because our basis is incomplete. The DFT code calculates the quasiparticle levels. Our own scripts extrapolate them in plane waves and k-points, interpolate the corrections onto the crystal's denser bands, and for heavy atoms may estimate spin–orbit coupling from its effect in r²SCAN."}, "notes": ["G₀W₀ from HSE06, by the DFT code, on the structure that r²SCAN+rVV10 relaxed in the DFT code, with the screening's full dependence on frequency and without spin–orbit coupling or phonons."], "caution": "Some of these results are doubtful; see the notes after them.", "values": {"band_gap_by_G₀W₀_from_HSE06_in_eV": 2.58, "least_direct_gap_by_G₀W₀_from_HSE06_in_eV": 2.62, "excess_of_the_least_direct_gap_over_the_band_gap_by_G₀W₀_from_HSE06_in_eV": 0.04}, "structure": {"cell": {"a": 14.902, "b": 12.882, "c": 9.946, "beta": 100.61}, "sites": [["K", "4a", 0, 0.0674, 0], ["K", "4a", 0.1174, 0.417, 0.7547], ["K", "4a", 0.2431, 0.0751, 0.6626], ["Ta", "4a", 0.1988, 0.2286, 0.2728], ["Ta", "4a", 0.3832, 0.2921, 0.0878], ["As", "4a", 0.4604, 0.1495, 0.8173], ["Se", "4a", 0.0372, 0.1703, 0.6742], ["Se", "4a", 0.087, 0.3117, 0.0724], ["Se", "4a", 0.1174, 0.3497, 0.4268], ["Se", "4a", 0.1271, 0.076, 0.3299], ["Se", "4a", 0.2031, 0.2019, 0.0127], ["Se", "4a", 0.2986, 0.4656, 0.0264], ["Se", "4a", 0.3078, 0.4062, 0.2521], ["Se", "4a", 0.332, 0.248, 0.4838], ["Se", "4a", 0.3683, 0.1554, 0.2945], ["Se", "4a", 0.3915, 0.3159, 0.8284], ["Se", "4a", 0.395, 0.0922, 0.0123]], "relaxed_in": "r²SCAN+rVV10", "starting_structure": "a measured one from the Crystallography Open Database"}, "notes_on_the_results": {"notes": ["Band gap by G₀W₀: 2.58 eV, indirect, from the zone-boundary point k = (1, 0, 0) to a point near k = (0.85, 0, −0.58). At their nearest, the two edges' k-points lie 0.27 Å⁻¹ apart. The least direct gap is 2.62 eV, at a point near k = (0.73, 0.07, −0.58). Other k-points, in another valley or along a flat band, lie so near an edge in energy that whether the gap is direct is too close to tell. Taken at face value, the valence band is about as high at a point near k = (0.4, 0, 0.38) as at the zone-boundary point k = (1, 0, 0). Here k is in the reciprocal axes of the conventional cell.", "In HSE06, G₀W₀'s two edge states lie 1.99 eV apart. With bare exact exchange in place of HSE06's exchange and correlation they would lie 7.4 eV apart, so screening takes back 4.8 eV. The quasiparticles' weights Z are 0.77 at the top and 0.79 at the bottom.", "Convergence: 4 k-points, with the screening and the empty bands cut off at 100 eV, give an unconverged 2.52 eV. Extrapolating the mesh, from 2 and 4 points, changes that by +0.04 eV. Extrapolating the basis, by runs with harder PAW files and cutoffs of up to 260 eV on a coarser mesh, from r²SCAN, and by a remainder that is fitted to higher cutoffs in small cells, changes it by +0.03 eV. An edge lies between the mesh's points, where the correction is interpolated. The numerical error is about ±0.06 eV, mostly from the basis.", "Spin–orbit coupling narrows r²SCAN's gap by 0.04 eV."], "on_the_method": {"caveats": ["An edge lies between the mesh's points, where the correction is interpolated. The numerical error is about ±0.06 eV, mostly from the basis."], "uncertainty_of_the_calculation": {"band gap": "0.06 eV"}}}, "run_times": {"this_calculation": ["G₀W₀@HSE06 quasiparticle energies with their ground state (34 atoms, 2 k-points, 2,375 bands, 100 eV screening cutoff): 80 s on 16 vCPUs (AMD EPYC).", "G₀W₀@HSE06 quasiparticle energies with their ground state (34 atoms, 4 k-points, 2,375 bands, 100 eV screening cutoff): 1.7 min on 60 vCPUs (AMD EPYC).", "G₀W₀@r²SCAN quasiparticle energies with their ground state, 2 runs (34 atoms, 1 k-point): 29 s (2,375 bands, 100 eV screening cutoff) and 41 s (2,564 bands, 105 eV screening cutoff) on 16 vCPUs (Intel Xeon).", "G₀W₀@r²SCAN quasiparticle energies with their ground state, 2 runs (34 atoms, 1 k-point): 1.8 min (4,788 bands, 165 eV screening cutoff) and 3.0 min (9,204 bands, 260 eV screening cutoff) on 60 vCPUs (AMD EPYC).", "r²SCAN single point (34 atoms, 12 k-points): 39 s on 4 vCPUs (Intel Xeon).", "r²SCAN single point (34 atoms, 45 k-points): 57 s on 16 vCPUs (Intel Xeon).", "r²SCAN single point with band energies, 4 runs (34 atoms, 12 k-points): from 24 s (bands at 4 k-points) to 2.4 min (bands at 67 k-points) on 16 vCPUs, summing to 5.5 min.", "r²SCAN+SOC single point with band energies (34 atoms, 12 k-points, with a search for the band edges over many further k-points): 3.3 min on 16 vCPUs (Intel Xeon).", "Together these used 9.9 vCPU-hours."]}}